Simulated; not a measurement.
{"formula": "Cs3SnSb3", "space_group": "Cm", "property": "electric field gradients and quadrupole couplings", "method": {"name": "r²SCAN+rVV10", "program": "dft", "known_error": "These runs use's own PAW data, which differ from the ground state's."}, "notes": ["The gradients are for atoms at rest. Vzz is the tensor's principal value of largest size. A coupling is the size of eQVzz/h, for the isotope's tabulated quadrupole moment Q (Stone, IAEA, INDC(NDS)-0833, 2021). A site's number counts its element's sites in the structure's order.", "Spin–orbit coupling is left out, which can move the gradients at and beside Sn and Sb. In our tests it moved some heavy elements' by next to nothing, and Bi's in Bi₂Se₃ by over half."], "caution": "Some of these results are doubtful; see the notes after them.", "values": {"sites": {"Cs1": {"Vzz_1e21_V_per_m2": -6.96, "asymmetry": 0.17, "isotope": "133Cs", "quadrupole_coupling_size_MHz": 0.578, "highest_NQR_line_MHz": 0.123}, "Cs2": {"Vzz_1e21_V_per_m2": -9.75, "asymmetry": 0.29, "isotope": "133Cs", "quadrupole_coupling_size_MHz": 0.809, "highest_NQR_line_MHz": 0.172}, "Cs3": {"Vzz_1e21_V_per_m2": -4.38, "asymmetry": 0.65, "isotope": "133Cs", "quadrupole_coupling_size_MHz": 0.363, "highest_NQR_line_MHz": 0.074}, "Sn": {"Vzz_1e21_V_per_m2": -16.1, "asymmetry": 0.39}, "Sb1": {"Vzz_1e21_V_per_m2": -32.8, "asymmetry": 0.44, "Vzz_axis": "at 81° to its shortest bond (to Sb)", "isotope": "121Sb", "quadrupole_coupling_size_MHz": 431, "highest_NQR_line_MHz": 125}, "Sb2": {"Vzz_1e21_V_per_m2": -26.0, "asymmetry": 0.46, "Vzz_axis": "at 85° to its shortest bond (to Sn)", "isotope": "121Sb", "quadrupole_coupling_size_MHz": 341, "highest_NQR_line_MHz": 98.6}, "Sb3": {"Vzz_1e21_V_per_m2": -51.8, "asymmetry": 0.38, "Vzz_axis": "at 89° to its shortest bond (to Sb)", "isotope": "121Sb", "quadrupole_coupling_size_MHz": 681, "highest_NQR_line_MHz": 199}}}, "structure": {"cell": {"a": 18.917, "b": 4.376, "c": 7.5, "beta": 97.83}, "sites": [["Cs", "2a", 0, 0, 0], ["Cs", "2a", 0.2918, 0, 0.7432], ["Cs", "2a", 0.5882, 0, 0.5005], ["Sn", "2a", 0.2101, 0, 0.2488], ["Sb", "2a", 0.3655, 0, 0.2462], ["Sb", "2a", 0.6714, 0, 0.0049], ["Sb", "2a", 0.9175, 0, 0.4784]], "relaxed_in": "r²SCAN+rVV10", "starting_structure": "a calculated one, made by putting other elements into a structure from the Materials Project or the Crystallography Open Database and relaxing it with the learned potential PET-OMat"}, "ground_state": {"method": "r²SCAN+rVV10", "program": "dft", "energy_above_hull_meV_per_atom": 28, "magnetic_order": "none"}, "notes_on_the_results": {"notes": ["By Löwdin's projections in the DFT code, Sb1's p orbital along the axis of Vzz holds 1.30 electrons, and the two across it 0.98 each on average; Sb2's p orbital along the axis of Vzz holds 1.43 electrons, and the two across it 1.11 each on average; Sb3's p orbital along the axis of Vzz holds 1.54 electrons, and the two across it 1.00 each on average. These counts move charge from anions to cations, so they compare only between sites with like neighbours, and to about 0.03 electron. In our tests such counts followed large changes of a gradient, but not always those of about 10%.", "At Cs1, Cs2, Cs3 and Sn, a coarser mesh of k-points may change the gradient by up to a quarter, or by 0.04 × 10²¹ V/m² where it is small.", "The remaining notes are on the crystal's structure and ground state.", "The ground state's bands, in r²SCAN+rVV10, touch or overlap only slightly, and that functional can close a real gap."]}, "run_times": {"this_property": ["r²SCAN+rVV10 single point with electric field gradients (7 atoms, 1,440 k-points): 69 s on 16 vCPUs (Intel Xeon).", "r²SCAN+rVV10 single point with electric field gradients on a coarser k-mesh as a check (7 atoms, 756 k-points): 59 s on 4 vCPUs (Intel Xeon).", "r²SCAN+rVV10 single point (7 atoms, 135 k-points): 59 s on 4 vCPUs (Intel Xeon).", "Together these used 26 vCPU-minutes."]}}